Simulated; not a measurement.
{"fragment": "Al(C2H5)Cp", "formula": "AlC7H10", "abbreviations": {"Cp": "cyclopentadienyl, C5H5"}, "face": "Al₃Ti(110)", "about": "Part of a network of reactions for the thermal atomic layer deposition of Al3Ti on itself. The slab was cut from the crystal at rev-vdW-DF2's lattice (a = 3.833, c = 8.610 Å), and is 8.1 Å thick, with its lowest 57% of atoms held and Al outermost. In rev-vdW-DF2 it had the lowest surface energy of 23 endings of 9 low-index faces that aren't polar, each in its smallest cell, at chemical potentials midway between those of the film's equilibria with its two neighbouring solids. In rev-vdW-DF2's tests of this slab with Cl, CO and an adatom, a finer k-mesh than the energies' moved an energy of adsorption by up to 0.03 eV (1.9%), a wider cell (where the site was the same) by 0.007 eV (0.5%), and more held layers by 0.07 eV (4.5%), where the percentages are of those energies' mean size.", "method": "Plane-wave PAW DFT. rev-vdW-DF2 made the structures and vibrations, from starts that learned potentials proposed, and r²SCAN+rVV10, optB88-vdW and RPBE are single points on those structures. optB88-vdW is close kin to rev-vdW-DF2, so their agreement shows little, and RPBE has no dispersion, so it binds large fragments too weakly. A star marks what is adsorbed. Each fragment is alone in its cell on a clean face, where a film that grows is crowded and rough. Energies are electronic, with no zero-point energy unless they say so. The slab is Al66Ti18, with its lowest 48 atoms held, in a cell of 1.40 nm² by 25 Å, with a dipole correction. Its k-mesh is 2×2 shifted for structures and 3×3 shifted for energies, which are extrapolated from a Gaussian smearing of 0.2 eV. Each energy had a search for lower electronic states. rev-vdW-DF2's also tested for a magnet, and the other methods have spin only where it found one. Free molecules and solids were relaxed in rev-vdW-DF2 too, in cells and meshes of their own, and each method has one cutoff for them and the slab. Atoms count as bonded within 1.22 times the sum of their covalent radii plus 0.1 Å, and hollows of different stacking aren't told apart. Wavenumbers are with the slab held still, so by the reduced mass the stretch of a bond to one of its atoms is too low, by up to about half where that atom is much the lighter.", "search": "The learned potential PET-MAD relaxed 112 starts, which were made by docking it at random sites. It then tried 96 changes to the lowest. Another learned potential relaxed 144 more starts. DFT relaxed 5 of the proposed structures.", "known_errors": ["Against 9 binding energies of H, O and small molecules on Ru, Rh and Ir, derived from measurements, the mean absolute error was 0.33 eV (29% of the mean size) in rev-vdW-DF2, 0.49 (43%) in r²SCAN+rVV10, 0.33 (29%) in optB88-vdW and 0.29 (25%) in RPBE. In rev-vdW-DF2, all of them were too strong. RPBE's error is mostly that of NH₃ and two alkanes, which it binds too weakly or not at all. In rev-vdW-DF2, 7 differences between them of over 0.2 eV (0.61 on average) were 25% off, and 100% had the right sign. So rev-vdW-DF2 missed our pass mark (0.2 eV and 25%, with differences under 50% off and 85% right in sign). Trends between faces are barely tested. No measured case had a halogen, a precursor or a large ligand, or was on Mo or a compound.", "In all 26 whole reactions that were checked against tabulated enthalpies (of metal halides, carbonyls and RuO₄), all four methods put the way from the gaseous precursor to the film too far uphill, by a mean 1.6 to 1.9 eV a molecule (47% to 57% of the mean size). Their spread doesn't show this error, and how it's shared among the steps is unknown.", "A random 75 early fragments were searched again, about three times as hard and from another seed. In rev-vdW-DF2 that found a state over 0.1 eV lower (3% of a mean formation energy) in 6 of them, by at most 0.8 eV. The larger ones among them had had about 50 to 65 starts on PET-MAD, where later ones have 112."], "first_starts_that_became_something_else_on_PET-MAD": {"Al(Cp)* + C2H5*": 3}, "formation_energy_eV": {"reaction": "Al(solid) + 7 CH4(g) → Al(C2H5)(Cp)* + 9 H2(g)", "rev-vdW-DF2": 5.96, "r²SCAN+rVV10": 6.83, "optB88-vdW": 5.83, "RPBE": 7.9, "range": "2.07 eV, 31% of their mean size (1.00 eV without RPBE)", "signs": "agree"}, "in_rev-vdW-DF2": {"bonded": "Al to 2 Al and 1 Ti; C to 1 Al", "bonds_to_the_slab_Å": {"Al1–Ti(s)": [2.73], "Al1–Al(s)": [2.77, 2.83], "C11–Al(s)": [2.38]}, "own_bonds_Å": {"Al1–C2": 2.04, "C2–C5": 1.54, "C9–C11": 1.42, "C11–C13": 1.43, "C13–C15": 1.4, "Al1–C17": 2.26, "C9–C17": 1.42, "C15–C17": 1.44}, "bader_charge_e": -0.45, "bader_charges_e": {"Al1": 1.04, "C2": -0.65, "C5": 0.02, "C9": -0.1, "C11": -0.29, "C13": -0.1, "C15": -0.14, "C17": -0.35}, "work_function_eV": {"clean": 4.3, "with_it": 4.0}, "d_band_centre_of_the_bonded_atoms_when_clean_eV": 1.23, "largest_move_of_a_slab_atom_Å": 0.15, "wavenumbers_cm-1": "46 53 66 85 110 116 134 150 161 175 203 245 274 286 521 570 580 600 723 753 767 818 822 849 861 883 929 969 982 1011 1048 1052 1107 1157 1202 1239 1340 1354 1365 1389 1405 1428 1430 1448 2892 2897 2928 2949 2963 3094 3100 3119 3121 3134", "poses_and_their_eV_above_it_on_the_structures_mesh": [["Al to 2 Al and 1 Ti; C to 1 Al", 0.0], ["Al to 3 Al and 1 Ti; C to 1 Al", 0.02], ["Al to 3 Al and 1 Ti; C to 1 Al", 0.05]], "structure_Å": "Al1 0.00 0.00 1.47; C2 -1.13 1.09 2.76; H3 -1.30 0.42 3.63; H4 -2.14 1.29 2.37; C5 -0.49 2.40 3.25; H6 -1.06 2.86 4.08; H7 0.54 2.25 3.61; H8 -0.43 3.16 2.45; C9 2.22 -1.71 2.72; H10 3.22 -1.30 2.69; C11 1.83 -3.02 2.33; H12 2.51 -3.83 2.08; C13 0.43 -3.17 2.59; H14 -0.15 -4.07 2.44; C15 -0.04 -1.96 3.13; H16 -1.05 -1.78 3.48; C17 1.06 -1.03 3.18; H18 1.09 -0.11 3.77; Ti(s) 0.58 -0.12 -1.19; Al(s) -0.78 -2.30 0.03; Al(s) -0.81 2.14 -0.11; Al(s) 2.00 -2.27 0.08"}, "run_times": ["a search for a fragment's poses with the learned potential PET-MAD (102 atoms): 873 s on 16 vCPUs (AMD EPYC).", "relaxations with a learned potential, and not DFT (102 atoms): 34 s on one shared H100.", "rev-vdW-DF2 relaxation of a slab, 6 runs (84 to 102 atoms): 22 to 378 s each on 16 vCPUs (AMD EPYC, Intel Xeon).", "rev-vdW-DF2 single point on a slab, with a search for lower electronic states, 4 runs (84 to 102 atoms): 16 to 329 s each on 16 vCPUs (AMD EPYC, Intel Xeon).", "r²SCAN+rVV10 single point on a slab, with a search for lower electronic states, 2 runs (84 to 102 atoms): 87 to 182 s each on 16 vCPUs (AMD EPYC, Intel Xeon).", "optB88-vdW single point on a slab, with a search for lower electronic states, 2 runs (84 to 102 atoms): 23 to 176 s each on 16 vCPUs (AMD EPYC, Intel Xeon).", "RPBE single point on a slab, with a search for lower electronic states, 2 runs (84 to 102 atoms): 21 to 142 s each on 16 vCPUs (AMD EPYC, Intel Xeon).", "rev-vdW-DF2 force constants of an adsorbate by finite differences in the DFT code, 3 runs (102 atoms): 1,615 to 2,382 s each on 16 vCPUs (Intel Xeon)."]}